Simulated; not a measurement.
{"formula": "CoP2", "space_group": "P2_1/c", "property": "relaxed structure and ground state", "method": {"name": "HSEsol", "program": "dft", "in_general": "The crystal is relaxed with density functional theory in a plane-wave PAW code, using HSEsol, a hybrid of PBEsol with a quarter of exact exchange at short range, with spin. DFT starts from a learned potential's guess (PET-MAD or PET-OMat) where that lies near the starting structure, and from the starting structure too where the guess goes far. A few collinear magnetic orders are tried wherever a moment survives, and the relaxation keeps the starting symmetry unless such an order lowers it. All this is at 0 K, for perfectly ordered crystals, without zero-point energy, spin–orbit coupling, a Hubbard U or long-range dispersion forces. Here r²SCAN relaxes each crystal first and searches its magnetic orders. HSEsol then relaxes it again on a coarser k-mesh, and its energy is corrected to the usual mesh by the change that r²SCAN shows between the two. In HSE06, where we tested it, that leaves an error of about 2 meV per atom in an insulator, and up to 20 in a metal. Where both functionals give a crystal no moments and a gap of over 0.15 eV, and r²SCAN shows that the coarser mesh displaces its structure, that is corrected in the same way.", "caveats": ["The hcp Co that was compared keeps the crystal's symmetry. In our tests in HSE06, a state of its d orbitals with lower symmetry lay up to 0.11 eV per atom below that, though still above fcc Co.", "If this gap lies between the filled and the empty d levels of Co, a hybrid may overstate it, since in pyrite HSE06 sets such levels over 1 eV farther apart than GW does (Zhang and Jiang, 2021, Front. Chem. 9, 747972).", "HSEsol keeps HSE06's screening length, which HSE06's authors chose partly by its agreement with 13 solids' measured band gaps, and this crystal may have been among them."]}, "notes": ["The hcp Co that was compared keeps the crystal's symmetry. In our tests in HSE06, a state of its d orbitals with lower symmetry lay up to 0.11 eV per atom below that, though still above fcc Co."], "values": {"volume_Å3_per_atom": 12.38, "density_g_per_cm3": 5.41, "formation_energy_eV_per_atom": -0.544, "band_gap_eV": 0.63, "least_direct_gap_eV": 0.63, "magnetic_order": "none"}, "structure": {"cell": {"a": 5.458, "b": 5.467, "c": 5.519, "beta": 115.6}, "sites": [["Co", "4e", 0.2286, 0.0017, 0.2135], ["P", "4e", 0.1599, 0.1286, 0.8186], ["P", "4e", 0.3411, 0.6271, 0.1342]], "relaxed_in": "HSEsol", "starting_structure": "a measured one from the Crystallography Open Database", "before_relaxation": {"space_group": "P2_1/c", "cell": {"a": 5.551, "b": 5.549, "c": 5.614, "beta": 114.71}, "sites": [["Co", "4e", 0.2292, 0.0012, 0.2141], ["P", "4e", 0.1617, 0.1279, 0.818], ["P", "4e", 0.341, 0.6267, 0.1352]]}}, "measured": ["Measured at an unlisted temperature: a = 5.551 Å, b = 5.549 Å, c = 5.614 Å and β = 114.71° (Jeitschko et al., Journal of Solid State Chemistry 52, 320, 1984; COD 1536136). The relaxed volume is 5.5% smaller. In the measured cell, the relaxed fractional coordinates put every atom within 0.02 Å of its measured place."], "notes_on_the_results": {"notes": ["Relaxed CoP₂: space group P2_1/c, 12 atoms in the primitive cell, 12.38 Å³ per atom, 5.41 g/cm³", "Neighbours: Co has 6 P at 2.16 to 2.24 Å and 1 Co at 2.59 Å [CoP₆ octahedron, angles 79 to 107°]. P1 has 3 Co (1 at 2.16, 1 at 2.17 and 1 at 2.18 Å) and 1 P at 2.20 Å. P2 has 1 P at 2.20 Å and 3 Co (2 at 2.23 and 1 at 2.24 Å).", "Formation energy: −0.544 eV per atom, from ferromagnetic fcc Co (space group Fm-3m; HSEsol puts this form 172 meV per atom lower than hcp Co) and black P (space group Cmce; measured enthalpies start from red P or else from white P, which lies higher).", "Magnetism: no moments. No lower state with moments came from a search in r²SCAN, or from a start with high spins in HSEsol.", "r²SCAN had relaxed the crystal to 12.93 Å³ per atom.", "Band gap (HSEsol): 0.63 eV, direct, at the zone-boundary point k = (0.5, 0, 0). If this gap lies between the filled and the empty d levels of Co, a hybrid may overstate it, since in pyrite HSE06 sets such levels over 1 eV farther apart than GW does (Zhang and Jiang, 2021, Front. Chem. 9, 747972). On this structure r²SCAN's gap is 0.47 eV, and direct. Here k is in the reciprocal axes of the conventional cell."]}, "run_times": {"this_calculation": ["The learned potential PET-OMat, first guess at the structure, which DFT may not use (12 atoms): 7 s on 4 vCPUs (Intel Xeon).", "r²SCAN single point, 5 runs (12 atoms): from 6 s (48 k-points) to 13 s (256 k-points) on 4 vCPUs (AMD EPYC), summing to 48 s.", "r²SCAN relaxation (12 atoms, 128 k-points, 5 steps): 8 s on 16 vCPUs (Intel Xeon).", "HSEsol single point, 3 runs (12 atoms, 48 k-points): from 51 s to 2.0 min (spin-polarised) on 16 vCPUs (AMD EPYC), summing to 4.0 min.", "HSEsol relaxation (12 atoms, 48 k-points, 6 steps): 3.0 min on 16 vCPUs (Intel Xeon).", "r²SCAN single point with band energies (12 atoms, 144 k-points, bands at 246 k-points): 12 s on 16 vCPUs (AMD EPYC).", "r²SCAN single point with band energies, 2 runs (12 atoms, 144 k-points): 8 s (bands at 8 k-points) and 10 s (bands at 40 k-points) on 4 vCPUs (AMD EPYC).", "HSEsol single point with band energies (12 atoms, 5×5×5 k-mesh, bands at 7 k-points): 3.2 min on 16 vCPUs (AMD EPYC).", "Together these used 2.9 vCPU-hours."]}}